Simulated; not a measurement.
{"material": "Fm-3m Al(110) on Pm-3n V₃Sb(110)", "family": "joints between two conductors", "design": {"substrate": "V3Sb", "film": "Al", "fit": 1}, "method": "One abrupt interface between two stoichiometric slabs in vacuum, at 0 K, with the film strained to the substrate. Indices are on the axes of each space group's standard setting. Each crystal was relaxed beforehand in r²SCAN+rVV10 in VASP. The learned potential PET-MAD ranked its faces and endings, and with D3 chose the arrangement, and but for magnetic metals and some other magnets set the film's thinning and inner displacements and each slab's far face, which DFT holds as they are. r²SCAN+rVV10 in our DFT code (PAW, 480 eV, dipole correction) relaxed up to 6 Å on each side of the interface, and the same atoms of each slab alone, for up to three pairs of endings. The values are those of the pair with the highest work of separation less the cost of its two cuts, which is the potential's less what the bare slabs gain in DFT.", "check_against_measurements": {"summary": "The works were compared with published values for 30 pairs. The 6 pairs of solid elements, whose values rest on estimated surface energies, were 0.27 J/m² off (root mean square), but the 24 of a metal on a carbide, nitride or boride, mostly measured as liquid drops and then raised by 28% (the median by which the solid metals' calculated surface energies exceed their liquids' measured surface tensions), were 1.3 J/m² too high on average, and their differences hardly beat predicting none (1.15 against 1.26 J/m²). The work functions of 41 faces, nearly all of elements, were 0.31 eV off, and 0.11 eV too low on average. Works between other compounds, and the distance, are unchecked. About a fifth of the library was added after this comparison: most of its magnets, ordered alloys and semimetals, every crystal of over 24 atoms, and those with Pr, Nd or a noble gas.", "properties": {"work of separation": {"bar": "missed, with an error in a change of 1.18 J/m², against a bar of 0.45 and 1.44 for predicting no change", "least_change_taken_as_resolved": "1.45 J/m²"}, "contact potential": {"bar": "missed, with an error in a change of 0.41 eV, against a bar of 0.30 and 0.82 for predicting no change", "least_change_taken_as_resolved": "0.45 eV"}}}, "warnings": ["Nothing tests how far the two crystals would react in time, or whether this interface could be grown. Other faces, endings or oxygen contents can give very different values."], "substrate": {"formula": "V3Sb", "space_group": "Pm-3n", "lattice_lengths_A": [4.899, 4.899, 4.899], "face": "(110)", "cells_in_the_ending": 1, "outer_planes_before_relaxing": "V₂, V₂ at 0.9 Å, V₂ at 1.7 Å, Sb₂ at 2.6 Å", "on_the_relaxed_bare_face": "each element's outermost atom lies at a depth of 0.0 Å for V and 2.5 Å for Sb", "bare_work_function_eV": 3.85}, "film": {"formula": "Al", "space_group": "Fm-3m", "lattice_lengths_A": [3.978, 3.978, 3.978], "face": "(110)", "cells_in_the_ending": 1, "outer_planes_before_relaxing": "Al, Al at 1.4 Å, Al at 2.8 Å", "note": "The lattice lengths are the unstrained crystal's, and the bare levels the strained film's.", "bare_work_function_eV": 4.26}, "fit": "3 cells of Al(110) on 1 of V₃Sb(110), with [1-1-2] along [001], in 33.9 Å² and 59 atoms; the film is strained by +0.5% and +0.5% in the plane and −0.2% along its normal", "values": {"work_of_separation_J_per_m2": 4.57, "shortest_distance_across_A": 2.46, "contact_potential_eV": 0.41}, "standard_errors": {}, "definitions": {"work_of_separation_J_per_m2": "The energy to part the interface into two relaxed slabs, with the film still strained.", "shortest_distance_across_A": "The shortest distance between an atom of the substrate and one of the film.", "contact_potential_eV": "The film's work function less the substrate's, on the bare faces that join."}, "search": ["the learned potential PET-MAD, with D3's dispersion, relaxed 30 placings of 3 pairs of endings, and has a work of separation of 5.04 J/m² for this one", "V₃Sb ends, before relaxing and in one cell of its face, in V₂, V₂ at 0.9 Å, V₂ at 1.7 Å, Sb₂ at 2.6 Å"], "other_endings": [], "bonding": "shortest distance across 2.46 Å (Al–V, the film's atom first); contacts within 1.17 times their covalent radii and 0.7 Å of both atoms' shortest: Al–V 53.0 per nm² at 2.46–3.19 Å", "structure": {"cell_A": [[4.899, 0.0, 0.0], [0.0, 6.928, 0.0], [0.0, 0.0, 38.4]], "symbols": "Sb Sb V V V V V V Sb Sb V V V V V V Sb Sb V V V V V V Sb Sb V V V V V V Al Al Al Al Al Al Al Al Al Al Al Al Al Al Al Al Al Al Al Al Al Al Al Al Al Al Al", "substrate_atoms": 32, "positions_from_the_learned_potential_A": [[0.0, 0.01, 6.56], [2.45, 3.45, 6.57], [2.45, 6.1, 7.48], [4.9, 4.29, 7.48], [1.22, 1.73, 8.36], [3.68, 1.73, 8.36], [2.45, 4.38, 9.14], [4.9, 6.01, 9.14], [4.9, 3.47, 10.06], [2.45, 6.93, 10.06], [2.45, 2.59, 10.89], [0.0, 0.88, 10.89], [1.22, 5.2, 11.76], [3.67, 5.2, 11.76], [2.45, 0.87, 12.63], [0.0, 2.6, 12.63], [0.0, 0.0, 13.49], [2.45, 3.46, 13.49], [2.5, 6.02, 14.39], [4.88, 4.32, 14.34], [1.26, 1.73, 15.2], [3.64, 1.73, 15.23], [2.53, 4.33, 16.06], [4.82, 6.06, 16.07], [0.08, 3.45, 16.93], [2.36, 6.92, 16.92], [2.51, 2.54, 17.97], [4.82, 0.88, 17.9], [1.36, 5.08, 18.86], [3.86, 5.34, 18.45], [2.61, 0.58, 19.51], [4.35, 2.87, 19.51], [0.11, 0.42, 31.84], [2.56, 0.42, 30.53], [3.38, 5.05, 29.07], [2.56, 0.43, 27.7], [0.11, 0.43, 26.27], [2.57, 0.42, 24.88], [0.12, 0.4, 23.45], [2.5, 0.46, 22.11], [0.15, 0.31, 20.45], [1.74, 2.73, 31.84], [4.19, 2.73, 30.53], [0.12, 0.43, 29.07], [4.2, 2.74, 27.7], [1.75, 2.74, 26.27], [4.19, 2.71, 24.88], [1.75, 2.76, 23.49], [4.21, 2.68, 22.08], [1.83, 2.82, 20.59], [3.38, 5.04, 31.84], [0.93, 5.04, 30.53], [1.75, 2.74, 29.07], [0.93, 5.05, 27.7], [3.38, 5.05, 26.27], [0.91, 5.04, 24.87], [3.35, 5.03, 23.51], [0.87, 5.0, 21.92], [3.29, 5.11, 20.81]], "relaxed_positions_A": [[0.0, 0.01, 6.56], [2.45, 3.45, 6.57], [2.45, 6.1, 7.48], [4.9, 4.29, 7.48], [1.22, 1.73, 8.36], [3.68, 1.73, 8.36], [2.45, 4.38, 9.14], [4.9, 6.01, 9.14], [4.9, 3.47, 10.06], [2.45, 6.93, 10.06], [2.45, 2.59, 10.89], [0.0, 0.88, 10.89], [1.22, 5.2, 11.76], [3.67, 5.2, 11.76], [2.45, 0.87, 12.63], [0.0, 2.6, 12.63], [0.0, 0.0, 13.49], [2.45, 3.46, 13.49], [2.46, 6.04, 14.37], [4.89, 4.34, 14.36], [1.22, 1.74, 15.21], [3.67, 1.74, 15.23], [2.47, 4.33, 16.09], [4.86, 6.07, 16.1], [0.04, 3.45, 16.93], [2.38, 6.95, 16.91], [2.46, 2.57, 17.92], [4.85, 0.89, 17.91], [1.29, 5.11, 18.82], [3.79, 5.3, 18.45], [2.64, 0.54, 19.53], [4.37, 2.85, 19.51], [0.11, 0.39, 31.85], [2.56, 0.39, 30.55], [3.38, 5.02, 29.08], [2.57, 0.4, 27.72], [0.12, 0.4, 26.29], [2.56, 0.39, 24.89], [0.1, 0.35, 23.46], [2.49, 0.41, 22.15], [0.17, 0.31, 20.49], [1.75, 2.7, 31.85], [4.2, 2.7, 30.55], [0.12, 0.4, 29.08], [4.2, 2.71, 27.72], [1.75, 2.71, 26.29], [4.19, 2.7, 24.88], [1.74, 2.72, 23.48], [4.2, 2.62, 22.11], [1.84, 2.79, 20.6], [3.38, 5.01, 31.85], [0.93, 5.01, 30.55], [1.75, 2.71, 29.08], [0.93, 5.02, 27.72], [3.38, 5.02, 26.29], [0.93, 5.01, 24.87], [3.36, 5.01, 23.52], [0.88, 4.96, 21.98], [3.31, 5.08, 20.86]], "largest_force_eV_per_A": 0.076}, "run_times": ["structure search with the learned potential PET-MAD and D3 (59 atoms): 139 s on 16 vCPUs (AMD EPYC).", "r²SCAN+rVV10 relaxation of a slab in our DFT code, 3 runs (27 to 59 atoms): 30 to 64 s each on 16 vCPUs (AMD EPYC).", "r²SCAN+rVV10 single point of a slab in our DFT code, 3 runs (27 to 59 atoms): 14 to 73 s each on 16 vCPUs (AMD EPYC)."]}